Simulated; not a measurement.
{"material": "Re on AlGaN₂(10-10)", "family": "contacts to nitride semiconductors", "design": {"semiconductor": "AlGaN2", "face": "(10-10)", "contact": "Re"}, "name": "Re on AlGaN₂(10-10)", "semiconductor": "AlGaN2", "semiconductor_face": "(10-10)", "contact": "Re", "contact_structure": "hcp", "contact_space_group": "P6_3/mmc", "spin": "none, so any magnetic order is left out", "terminating_element": null, "segregated_element": null, "method": "Periodic cells of alternating semiconductor and contact, each with two interfaces and its own orientation of the contact, which takes the strain. The learned potential PET-MAD chose each cell's endings and arrangement. Our DFT code then relaxed all but the semiconductor's middle in r²SCAN (PAW, 480 eV). A barrier joins r²SCAN's Fermi level to the bulk's HSE06 band edges through the electrostatic potential in that middle, with spin–orbit coupling in the valence edge. It is the named face's, and the interface energy is the mean of that face's and the opposite one's. The interface energy is against the bulk semiconductor and the strained contact, whose strain energy is the learned potential's, at the chemical potentials given, which are in the middle of any range that is left free, and against the pure element for any added atoms. That with no reservoir has each cell at the potentials that favour it least, of those that the two crystals allow with the difference between the two mixed elements held as given. A relaxation has settled once its forces are under 0.12 eV/Å and the next step promises under 0.03 eV, or once they are under 0.35 eV/Å and two steps have gained under 0.03 eV.", "check_against_measurements": {"summary": "This method failed its comparison with measurements on such contacts. Against published electron barriers of 13 contacts on GaN and AlN, it was 1.16 eV off (root mean square), though studies of n-type and p-type layers differ by more than that among themselves. Within one study, the difference between two contacts was 1.00 eV off, which is worse than the 0.42 eV of predicting none. AlGaN₂, BN, most compounds and interface energies are unchecked. That comparison came before the search was made to favour stoichiometric faces, and a rerun of most of its cases was still worse than predicting none. The calculated gaps of GaN and AlN are 3.15 and 5.61 eV, against a measured 3.43 (Liu et al., MRS Proceedings) and 6.02 (Physical Review B 82, 075208, 2010). So these values are this method's, and aren't known to be a real contact's.", "properties": {}}, "notes": ["with one cell, the barrier is that of the arrangement found, and another search could give a different one", "this face is nonpolar, but the ordered crystal's two sides differ, so the barrier is one side's, and is rough, as the potential's slope in the semiconductor's middle is followed in a straight line to the face", "every interface is clean and at 0 K; the search lets the outer 3 to 4 Å of each crystal mix, which for a reactive metal can take up most or all of the contact, as that may be only 11 Å thick", "the search is short and can miss the lowest arrangement, and the barriers have no image lowering or band bending", "the k-mesh is shifted to leave out the zone's centre, so states at a band's very edge aren't sampled; a negative barrier means that the Fermi level lies in the band, and its size is rough", "VASP supplied the band edges' small steps from the k-mesh to the true extrema, and the spin–orbit shift", "the two mixed elements' chemical potentials differ as the energies of formation of AlN and GaN do, or as nearly as the contact allows", "in choosing the cells, any more or less N than a stoichiometric face has was priced at whichever end of the semiconductor's range of chemical potentials favours it least", "AlGaN₂ is an ordered crystal, which stands for the alloy with equal parts"], "electron_barrier_eV": 2.01, "hole_barrier_eV": 2.18, "hse06_band_gap_eV": 4.18, "interface_energy_J_per_m2": 2.68, "interface_energy_with_no_reservoir_J_per_m2": 2.68, "values_are": "means over the cells", "cells_without_a_result": 0, "barrier_standard_error_eV": 0.27, "barrier_standard_error_is": "from the 0.27 eV by which such a contact's cells usually scatter", "chemical_potentials_against_the_elements_eV": {"Al": -2.6, "Ga": -0.65, "N": -0.65, "Re": 0.0}, "cells": [{"contact_face": "(10-10)", "contact_strains_percent": [2.3, -4.4], "area_angstrom2": 48.1, "formula": "Al27Ga30N57Re46", "electron_barrier_eV": 2.01, "hole_barrier_eV": 2.18, "interface_energy_J_per_m2": 2.68, "rough_electron_barrier_at_the_opposite_face_eV": 1.79, "k_mesh": [6, 4, 1], "largest_force_eV_per_angstrom": 0.094, "relaxation_settled": true, "thickest_mixed_layer_angstrom": 0.0, "contact_atoms": 46, "contact_atoms_over_3.6_angstrom_from_the_semiconductors": 29, "structure_from_the_learned_potential": {"lattice_angstrom": [[0.0, 5.098, 0.0], [-9.436, 0.0, 0.0], [2.312, 1.405, 40.391]], "species": ["Re", "Re", "Re", "Re", "Re", "Re", "Re", "Re", "Re", "Re", "Re", "Re", "Re", "Re", "Ga", "Ga", "N", "N", "Ga", "N", "N", "Al", "N", "Al", "N", "Al", "N", "Ga", "Ga", "N", "Ga", "N", "N", "Al", "N", "Al", "N", "Al", "N", "N", "N", "Ga", "Ga", "Ga", "Al", "N", "Al", "N", "Al", "N", "Ga", "N", "Ga", "N", "Ga", "N", "Al", "N", "Al", "N", "Al", "N", "Ga", "N", "Ga", "N", "Ga", "N", "Al", "N", "Al", "N", "Al", "N", "Ga", "N", "Ga", "N", "Ga", "N", "Al", "N", "Al", "N", "Al", "N", "Ga", "N", "Ga", "N", "Ga", "N", "Al", "N", "Al", "N", "Al", "N", "Ga", "N", "Ga", "N", "Ga", "N", "Al", "Al", "Al", "N", "N", "N", "N", "N", "Ga", "Ga", "Ga", "N", "Al", "N", "Al", "N", "N", "Al", "Ga", "N", "N", "N", "Ga", "Ga", "Re", "Re", "Re", "Re", "Re", "Re", "Re", "Re", "Re", "Re", "Re", "Re", "Re", "Re", "Re", "Re", "Re", "Re", "Re", "Re", "Re", "Re", "Re", "Re", "Re", "Re", "Re", "Re", "Re", "Re", "Re", "Re"], "cartesian_positions_angstrom": [[-9.413, 2.892, -17.512], [-2.368, 1.675, -17.481], [-4.715, 0.344, -17.442], [-7.059, 4.148, -17.426], [-7.044, 1.583, -16.718], [-2.379, 4.256, -16.723], [-9.421, 0.337, -16.633], [-4.694, 2.879, -16.41], [-1.266, 2.41, -15.218], [-8.214, 3.428, -15.134], [-5.9, 4.991, -15.014], [-3.469, 0.815, -15.005], [-8.201, 0.903, -14.3], [-1.128, 4.878, -14.27], [-3.174, 3.072, -13.434], [-6.281, 2.745, -13.394], [-2.926, 5.139, -13.255], [-6.448, 0.732, -13.216], [-0.093, 2.731, -12.939], [-0.066, 0.729, -12.799], [-6.29, 3.243, -11.488], [-6.307, 5.144, -11.428], [-3.145, 3.146, -11.444], [-3.121, 5.06, -11.368], [-9.436, 3.259, -11.165], [-9.435, 5.13, -11.119], [-4.716, 0.57, -10.53], [-4.728, 2.534, -10.535], [-7.798, 2.561, -10.427], [-7.807, 0.607, -10.389], [-1.628, 2.518, -10.401], [-1.628, 0.57, -10.368], [-4.721, 3.201, -8.703], [-4.721, 5.102, -8.667], [-7.841, 3.218, -8.619], [-7.833, 5.11, -8.583], [-1.595, 3.203, -8.607], [-1.599, 5.094, -8.566], [-9.433, 0.579, -7.715], [-6.263, 0.586, -7.716], [-3.176, 0.578, -7.713], [-9.432, 2.546, -7.719], [-6.27, 2.548, -7.719], [-3.172, 2.541, -7.716], [-6.283, 0.01, -5.894], [-6.286, 3.213, -5.91], [-3.154, 0.008, -5.892], [-3.152, 3.211, -5.909], [-9.434, 0.008, -5.89], [-9.436, 3.212, -5.908], [-7.864, 2.55, -4.994], [-7.864, 0.584, -4.994], [-4.718, 2.55, -4.994], [-4.718, 0.584, -4.994], [-1.573, 2.55, -4.994], [-1.573, 0.584, -4.994], [-4.718, 0.012, -3.178], [-4.718, 3.217, -3.178], [-1.573, 0.012, -3.178], [-1.573, 3.217, -3.178], [-7.864, 0.012, -3.178], [-7.864, 3.217, -3.178], [-6.291, 2.55, -2.27], [-6.291, 0.584, -2.27], [-3.145, 2.55, -2.27], [-3.145, 0.584, -2.27], [-9.436, 2.55, -2.27], [-9.436, 0.584, -2.27], [-3.145, 0.012, -0.454], [-3.145, 3.217, -0.454], [-9.436, 0.012, -0.454], [-9.436, 3.217, -0.454], [-6.291, 0.012, -0.454], [-6.291, 3.217, -0.454], [-4.718, 2.55, 0.454], [-4.718, 0.584, 0.454], [-1.573, 2.55, 0.454], [-1.573, 0.584, 0.454], [-7.864, 2.55, 0.454], [-7.864, 0.584, 0.454], [-1.573, 0.012, 2.27], [-1.573, 3.217, 2.27], [-7.864, 0.012, 2.27], [-7.864, 3.217, 2.27], [-4.718, 0.012, 2.27], [-4.718, 3.217, 2.27], [-3.145, 2.55, 3.178], [-3.145, 0.584, 3.178], [-9.436, 2.55, 3.178], [-9.436, 0.584, 3.178], [-6.291, 2.55, 3.178], [-6.291, 0.584, 3.178], [-9.436, 0.012, 4.994], [-9.436, 3.217, 4.994], [-6.291, 0.012, 4.994], [-6.291, 3.217, 4.994], [-3.145, 0.012, 4.994], [-3.145, 3.217, 4.994], [-1.57, 2.555, 5.899], [-1.568, 0.59, 5.91], [-7.863, 2.55, 5.897], [-7.868, 0.585, 5.911], [-4.72, 2.55, 5.886], [-4.719, 0.589, 5.892], [-4.718, 5.108, 7.693], [-7.876, 5.103, 7.723], [-1.559, 5.121, 7.726], [-4.731, 3.217, 7.705], [-7.859, 3.209, 7.726], [-1.56, 3.225, 7.729], [-3.149, 0.608, 8.593], [-6.292, 0.568, 8.604], [-3.158, 2.564, 8.587], [-6.285, 2.525, 8.615], [-9.423, 2.545, 8.621], [-9.433, 0.586, 8.685], [-6.298, 5.056, 10.386], [-3.182, 3.286, 10.387], [-3.134, 0.071, 10.403], [-6.279, 3.162, 10.454], [-9.375, 3.24, 10.457], [-9.433, 5.145, 10.544], [-1.578, 2.688, 11.215], [-4.738, 0.604, 11.247], [-1.637, 0.727, 11.321], [-7.785, 0.484, 11.383], [-7.811, 2.46, 11.432], [-4.689, 2.658, 11.446], [-4.711, 0.425, 13.198], [-7.214, 4.49, 13.264], [-2.313, 1.617, 13.37], [-0.036, 3.069, 13.493], [-4.744, 3.022, 14.068], [-2.412, 4.228, 14.157], [-7.104, 1.86, 14.159], [-0.043, 0.488, 14.196], [-5.941, 4.93, 15.634], [-3.591, 1.137, 15.687], [-1.218, 2.375, 15.73], [-8.304, 3.708, 15.729], [-3.588, 3.675, 16.511], [-1.228, 4.925, 16.529], [-5.923, 2.388, 16.513], [-8.29, 1.163, 16.527], [-2.408, 1.764, 18.122], [-0.042, 3.042, 18.131], [-4.758, 0.483, 18.091], [-7.109, 4.324, 18.096], [-4.748, 3.03, 18.938], [-2.407, 4.316, 18.958], [-7.109, 1.768, 18.94], [-0.044, 0.49, 18.942], [-3.589, 1.156, 20.539], [-1.217, 2.377, 20.534], [-5.916, 4.925, 20.51], [-8.301, 3.699, 20.502], [-5.912, 2.371, 21.342], [-3.556, 3.698, 21.393], [-8.305, 1.15, 21.34], [-1.242, 4.936, 21.375]]}, "structure_relaxed_in_r2scan": {"lattice_angstrom": [[0.0, 5.098, 0.0], [-9.436, 0.0, 0.0], [2.253, 1.42, 40.504]], "species": ["Re", "Re", "Re", "Re", "Re", "Re", "Re", "Re", "Re", "Re", "Re", "Re", "Re", "Re", "Ga", "Ga", "N", "N", "Ga", "N", "N", "Al", "N", "Al", "N", "Al", "N", "Ga", "Ga", "N", "Ga", "N", "N", "Al", "N", "Al", "N", "Al", "N", "N", "N", "Ga", "Ga", "Ga", "Al", "N", "Al", "N", "Al", "N", "Ga", "N", "Ga", "N", "Ga", "N", "Al", "N", "Al", "N", "Al", "N", "Ga", "N", "Ga", "N", "Ga", "N", "Al", "N", "Al", "N", "Al", "N", "Ga", "N", "Ga", "N", "Ga", "N", "Al", "N", "Al", "N", "Al", "N", "Ga", "N", "Ga", "N", "Ga", "N", "Al", "N", "Al", "N", "Al", "N", "Ga", "N", "Ga", "N", "Ga", "N", "Al", "Al", "Al", "N", "N", "N", "N", "N", "Ga", "Ga", "Ga", "N", "Al", "N", "Al", "N", "N", "Al", "Ga", "N", "N", "N", "Ga", "Ga", "Re", "Re", "Re", "Re", "Re", "Re", "Re", "Re", "Re", "Re", "Re", "Re", "Re", "Re", "Re", "Re", "Re", "Re", "Re", "Re", "Re", "Re", "Re", "Re", "Re", "Re", "Re", "Re", "Re", "Re", "Re", "Re"], "cartesian_positions_angstrom": [[-9.39, 2.89, -17.546], [-2.331, 1.624, -17.52], [-4.689, 0.341, -17.506], [-7.034, 4.156, -17.477], [-7.0, 1.573, -16.726], [-2.351, 4.232, -16.731], [-9.394, 0.344, -16.645], [-4.644, 2.866, -16.424], [-1.258, 2.415, -15.222], [-8.208, 3.431, -15.156], [-5.866, 4.97, -15.05], [-3.484, 0.803, -15.049], [-8.176, 0.96, -14.307], [-1.106, 4.876, -14.286], [-3.162, 3.118, -13.466], [-6.267, 2.727, -13.406], [-2.909, 5.176, -13.272], [-6.456, 0.704, -13.212], [-0.117, 2.732, -12.944], [-0.064, 0.732, -12.805], [-6.293, 3.244, -11.471], [-6.31, 5.139, -11.424], [-3.147, 3.169, -11.435], [-3.119, 5.077, -11.381], [-9.439, 3.266, -11.16], [-9.434, 5.135, -11.124], [-4.715, 0.582, -10.523], [-4.728, 2.546, -10.543], [-7.8, 2.562, -10.434], [-7.808, 0.612, -10.378], [-1.634, 2.532, -10.407], [-1.625, 0.586, -10.364], [-4.722, 3.206, -8.693], [-4.721, 5.107, -8.674], [-7.842, 3.221, -8.613], [-7.834, 5.113, -8.586], [-1.596, 3.211, -8.6], [-1.6, 5.101, -8.573], [-9.435, 0.583, -7.711], [-6.263, 0.589, -7.711], [-3.176, 0.584, -7.709], [-9.433, 2.55, -7.724], [-6.27, 2.551, -7.723], [-3.174, 2.546, -7.72], [-6.283, 0.01, -5.899], [-6.286, 3.213, -5.906], [-3.155, 0.009, -5.897], [-3.152, 3.212, -5.905], [-9.435, 0.009, -5.895], [-9.435, 3.212, -5.906], [-7.864, 2.55, -4.994], [-7.864, 0.584, -4.994], [-4.718, 2.55, -4.994], [-4.718, 0.584, -4.994], [-1.573, 2.55, -4.994], [-1.573, 0.584, -4.994], [-4.718, 0.012, -3.178], [-4.718, 3.217, -3.178], [-1.573, 0.012, -3.178], [-1.573, 3.217, -3.178], [-7.864, 0.012, -3.178], [-7.864, 3.217, -3.178], [-6.291, 2.55, -2.27], [-6.291, 0.584, -2.27], [-3.145, 2.55, -2.27], [-3.145, 0.584, -2.27], [-9.436, 2.55, -2.27], [-9.436, 0.584, -2.27], [-3.145, 0.012, -0.454], [-3.145, 3.217, -0.454], [-9.436, 0.012, -0.454], [-9.436, 3.217, -0.454], [-6.291, 0.012, -0.454], [-6.291, 3.217, -0.454], [-4.718, 2.55, 0.454], [-4.718, 0.584, 0.454], [-1.573, 2.55, 0.454], [-1.573, 0.584, 0.454], [-7.864, 2.55, 0.454], [-7.864, 0.584, 0.454], [-1.573, 0.012, 2.27], [-1.573, 3.217, 2.27], [-7.864, 0.012, 2.27], [-7.864, 3.217, 2.27], [-4.718, 0.012, 2.27], [-4.718, 3.217, 2.27], [-3.145, 2.55, 3.178], [-3.145, 0.584, 3.178], [-9.436, 2.55, 3.178], [-9.436, 0.584, 3.178], [-6.291, 2.55, 3.178], [-6.291, 0.584, 3.178], [-9.436, 0.012, 4.994], [-9.436, 3.217, 4.994], [-6.291, 0.012, 4.994], [-6.291, 3.217, 4.994], [-3.145, 0.012, 4.994], [-3.145, 3.217, 4.994], [-1.572, 2.554, 5.905], [-1.57, 0.59, 5.904], [-7.861, 2.549, 5.902], [-7.866, 0.586, 5.904], [-4.72, 2.549, 5.895], [-4.719, 0.589, 5.889], [-4.717, 5.109, 7.699], [-7.87, 5.105, 7.723], [-1.564, 5.12, 7.727], [-4.726, 3.218, 7.705], [-7.849, 3.21, 7.721], [-1.565, 3.222, 7.725], [-3.153, 0.606, 8.596], [-6.287, 0.576, 8.604], [-3.158, 2.562, 8.61], [-6.278, 2.534, 8.636], [-9.42, 2.546, 8.616], [-9.429, 0.59, 8.655], [-6.296, 5.072, 10.398], [-3.173, 3.28, 10.405], [-3.133, 0.062, 10.418], [-6.262, 3.185, 10.459], [-9.368, 3.246, 10.43], [-9.433, 5.144, 10.522], [-1.555, 2.662, 11.226], [-4.735, 0.61, 11.276], [-1.622, 0.716, 11.28], [-7.801, 0.511, 11.357], [-7.808, 2.485, 11.443], [-4.684, 2.669, 11.492], [-4.752, 0.433, 13.248], [-7.322, 4.544, 13.266], [-2.286, 1.563, 13.39], [-0.06, 3.082, 13.506], [-4.768, 3.04, 14.109], [-2.414, 4.174, 14.221], [-7.132, 1.942, 14.199], [-0.057, 0.51, 14.259], [-5.973, 4.948, 15.657], [-3.618, 1.141, 15.712], [-1.259, 2.397, 15.814], [-8.317, 3.684, 15.817], [-3.629, 3.701, 16.587], [-1.248, 4.939, 16.59], [-5.936, 2.374, 16.593], [-8.314, 1.148, 16.576], [-2.439, 1.755, 18.168], [-0.068, 3.035, 18.181], [-4.787, 0.485, 18.153], [-7.135, 4.342, 18.15], [-4.771, 3.035, 19.014], [-2.427, 4.313, 19.013], [-7.134, 1.781, 18.986], [-0.056, 0.479, 19.002], [-3.614, 1.152, 20.605], [-1.244, 2.374, 20.595], [-5.95, 4.944, 20.584], [-8.321, 3.687, 20.583], [-5.943, 2.384, 21.419], [-3.586, 3.702, 21.464], [-8.331, 1.143, 21.41], [-1.251, 4.918, 21.447]]}}], "run_times": ["structure search with the learned potential PET-MAD (160 atoms): 1,106 s on 16 vCPUs (AMD EPYC).", "r²SCAN relaxation in our DFT code (160 atoms): 483 s on 16 vCPUs (Intel Xeon).", "r²SCAN single point in our DFT code (160 atoms): 2,032 s on 16 vCPUs (Intel Xeon)."]}